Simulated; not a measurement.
{"formula": "MgPd2Sb", "space_group": "Fm-3m", "property": "dilute substitutional solute", "of": {"solute": "Sn"}, "method": {"name": "r²SCAN supercell, relaxed in a fixed cell and corrected for its strain", "program": "dft", "known_error": "In pure non-magnetic metals, plain r²SCAN missed 22 measured heats of solution by 0.13 eV on average and up to 0.5, 32 changes of volume by 0.6 Å³ and up to 3.8, with transition metals' the worst, and 18 bindings with a vacancy by 0.07 eV and up to 0.2, and all three heats at saturation were 0.3 to 0.7 eV too high; no compound was checked."}, "notes": ["One atom of Sn took the place of one of Sb or Mg or Pd in a supercell of 64 atoms that repeats every 11.2 Å, and the atoms were relaxed in the fixed cell. Each of three unlike sites was calculated.", "The values leave out spin–orbit coupling."], "caution": "Some of these results are doubtful; see the notes after them.", "values": {"replaces": "Sb", "heat_of_solution_from_its_element_eV": -0.63, "chemical_potential_of_the_replaced_atom_for_that_heat_from_its_element_eV": -0.37, "heat_of_solution_at_saturation_eV": 0.01, "change_of_volume_Å3_per_solute_atom": -1.3}, "structure": {"cell": {"a": 6.49}, "sites": [["Mg", "4a", 0, 0, 0], ["Pd", "8c", 0.25, 0.25, 0.25], ["Sb", "4b", 0.5, 0.5, 0.5]], "relaxed_in": "r²SCAN", "starting_structure": "a calculated one from the Materials Cloud three-dimensional crystals database, as copied in the data set Massive Atomic Diversity"}, "ground_state": {"method": "r²SCAN", "program": "dft", "energy_above_hull_meV_per_atom": 31, "magnetic_order": "none"}, "notes_on_the_results": {"notes": ["Its heat of solution on Sb is −0.63 eV, counted from grey Sn (space group Fd-3m), so dissolving it gives off heat. By these energies the host lies above a mixture of other phases, and so can't grow in equilibrium. The conditions that those would set stand in for its growth, with a chemical potential, counted from the element at 0 K, of −0.37 eV for Sb. The heat would be 0.42 eV on Mg and 2.00 eV on Pd. At saturation the heat on Sb is 0.01 eV, with chemical potentials, counted from the elements at 0 K, of −0.64 eV for Sn and −0.37 eV for Sb, in equilibrium with solid Mg₂Pd₅Sb from Alexandria and solid Mg₂Pd₅Sn from Alexandria. That heat depends on how stable solid Mg₂Pd₅Sb and solid Mg₂Pd₅Sn really are, for which only a predicted structure was used. With little or no cost even then, it may dissolve far beyond the dilute limit, or form a compound that isn't listed. The host lies 31 meV per atom above its competing phases of other formulas, and is taken as level with them for the chemical potentials, which is a convention: setting them by the host and some of those phases could move a heat by many times that much. r²SCAN puts grey tin about 0.1 eV too low beside the metal, which raises a heat that is counted from it.", "With the Sn on Sb, relaxing moves the nearest atoms: 8 Pd by 0.02 Å inwards; 6 Mg by 0.01 Å inwards. The Sn stays on the site, and as nearest neighbours has 8 Pd at 2.79 Å and 6 Mg at 3.24 Å. By the cell's stress and the host's bulk modulus, each atom of Sn would shrink the crystal by 1.3 Å³, or 7% of a mean atom's volume. This state has no moments, and no run started with one on the solute.", "On Mg the Sn would change the volume by +8.0 Å³, and has 8 Pd at 2.85 Å and 6 Sb at 3.33 Å. On Pd it would change the volume by +17.9 Å³, and has 6 Pd at 2.79 to 3.65 Å, 4 Mg at 2.91 to 3.03 Å and 4 Sb at 2.91 to 3.07 Å.", "No site between the atoms was calculated. Each cell was relaxed again after the Sn had been pushed 0.3 Å off its place, so that no symmetry could hold it. That lowered the cell's energy by 0.11 eV for the lone Sn on Pd, and the results above are for that form. A lower form may still have been missed. Zero-point motion and the entropy of vibrations are left out."]}, "run_times": {"this_property": ["Choice of a supercell: 3 s on 16 vCPUs (AMD EPYC).", "r²SCAN single point, 3 runs (4 atoms, 2,000 k-points): 9 to 13 s each on 4 vCPUs (Intel Xeon), summing to 33 s.", "r²SCAN single point, 8 runs (64 atoms): from 25 s to 5.4 min (both of those: 3×3×3 k-mesh, spin-polarised) on 16 vCPUs, summing to 16 min.", "r²SCAN relaxation in a fixed cell, 10 runs (64 atoms, 3×3×3 k-mesh): from 15 s (4 steps) to 2.8 min (5 steps) on 16 vCPUs, summing to 13 min.", "Together these used 7.9 vCPU-hours.", "Its runs, timed or not, include those on the perfect crystal, but not any shared ones behind its elements' energies and its competing phases."]}}